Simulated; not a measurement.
{"formula": "KCuPaS3", "space_group": "Cmcm", "property": "band gap", "method": {"name": "HSE06, without phonons or spin–orbit coupling", "program": "dft", "known_error": "We have no test on such magnets, and in our tests on four magnetic dioxides of actinides HSE06 missed the measured gap by 0.3 eV on average."}, "notes": ["Whether the gap is direct is judged in the zone of the magnetic cell, which is twice as large as the crystal's primitive cell and folds its bands.", "Spin–orbit coupling, which is left out, splits a partly filled f shell, and may change this gap markedly.", "The remaining notes are on the crystal's structure and ground state.", "Few compounds of Pa have been made, so a missing competing phase is likelier than usual.", "A partly filled 5f shell has several states in r²SCAN, and a calculation can end in one that is up to 0.1 eV per atom above the lowest, with another gap and another ranking of the magnetic orders.", "r²SCAN puts the filled 5f levels of protactinium too high and the empty ones too low, so the real gap may be much wider than r²SCAN's.", "r²SCAN can choose the wrong magnetic order, or give one to a crystal that really has none."], "caution": "The crystal's structure or ground state is in some doubt; see the notes after the results.", "values": {"band_gap_eV": 2.08, "gap_type": "indirect, but nearly direct", "least_direct_gap_eV": 2.11, "band_gap_with_spin_orbit_eV": null}, "structure": {"cell": {"a": 4.031, "b": 13.91, "c": 10.442}, "sites": [["K", "4c", 0, 0.2566, 0.25], ["Cu", "4c", 0, 0.5325, 0.25], ["Pa", "4a", 0, 0, 0], ["S", "4c", 0, 0.9378, 0.25], ["S", "8f", 0, 0.3754, 0.5665]], "relaxed_in": "r²SCAN", "starting_structure": "a calculated one from the Open Quantum Materials Database"}, "ground_state": {"method": "r²SCAN", "program": "dft", "energy_above_hull_meV_per_atom": 0, "band_gap_eV": 0.72, "band_gap_with_spin_orbit_eV": 0.58, "magnetic_order": "antiferromagnetic"}, "notes_on_the_results": {"notes": ["HSE06 with spin–orbit coupling isn't set up here for magnets. The change that the coupling makes in r²SCAN would leave a gap of 1.94 eV, but what it does to this partly filled shell there needn't hold in HSE06.", "The remaining notes are on the crystal's structure and ground state.", "The ground state's moments on protactinium are the spins alone, without the orbital moments that spin–orbit coupling brings. The real moments on protactinium, and their order, may be quite different, or they may vanish."]}, "run_times": {"this_property": ["HSE06 single point with band energies, with its SCF unconverged, 2 runs (24 atoms, 12 k-points, bands at 9 k-points, spin-polarised): 4.4 to 12 min each on 16 vCPUs (Intel Xeon).", "PBEsol+U single point, with its SCF unconverged (24 atoms, 6 k-points, spin-polarised): 13 min on 4 vCPUs (Intel Xeon).", "PBEsol+U single point, 2 runs (24 atoms, 6 k-points, spin-polarised): 39 s to 16 min each on 4 vCPUs (Intel Xeon).", "PBEsol+U search for the lowest filling of the orbitals (24 atoms, 6 k-points, spin-polarised, light settings): 6.5 min on 4 vCPUs (Intel Xeon).", "HSE06 single point with band energies (24 atoms, 12 k-points, bands at 9 k-points, spin-polarised): 30 min on 16 vCPUs (Intel Xeon).", "Together these used 15 vCPU-hours."]}}